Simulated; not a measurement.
{"formula": "MgPd4In3", "space_group": "I4/mmm", "property": "electric field gradients and quadrupole couplings", "method": {"name": "r²SCAN", "program": "our DFT code", "known_error": "In our tests on 74 crystals, 83 quadrupole couplings of various elements lay typically 10% from the measured ones, and within 25% four times in five, though small ones can be far off."}, "notes": ["The gradients are for atoms at rest. Vzz is the tensor's principal value of largest size. A coupling is the size of eQVzz/h, for the isotope's tabulated quadrupole moment Q (Stone, IAEA, INDC(NDS)-0833, 2021). A site's number counts its element's sites in the structure's order.", "Spin–orbit coupling is left out, which can move the gradients at and beside In. In our tests it moved some heavy elements' by next to nothing, and Bi's in Bi₂Se₃ by over half.", "The gradient at Pd is what is left of large parts that cancel. In our repeats of gradients over 0.3 × 10²¹ V/m² that passed our other checks, our DFT code's and VASP's sizes differed by over a quarter at 3 of 36 sites of Pd and 12 of 55 of Pt."], "caution": "Some of these results are doubtful; see the notes after them.", "values": {"sites": {"Mg": {"Vzz_1e21_V_per_m2": 0.02}, "Pd": {"Vzz_1e21_V_per_m2": 0.43, "asymmetry": 0.18, "isotope": "105Pd", "quadrupole_coupling_size_MHz": 6.82, "highest_NQR_line_MHz": 2.03}, "In1": {"Vzz_1e21_V_per_m2": 3.39, "asymmetry": 0.0, "Vzz_axis": "along c", "isotope": "115In", "quadrupole_coupling_size_MHz": 63.3, "highest_NQR_line_MHz": 10.5}, "In2": {"Vzz_1e21_V_per_m2": -1.53, "asymmetry": 0.0, "Vzz_axis": "along c", "isotope": "115In", "quadrupole_coupling_size_MHz": 28.6, "highest_NQR_line_MHz": 4.76}}}, "structure": {"cell": {"a": 4.591, "c": 12.94}, "sites": [["Mg", "2a", 0, 0, 0], ["Pd", "8g", 0, 0.5, 0.1248], ["In", "2b", 0, 0, 0.5], ["In", "4e", 0, 0, 0.2482]], "relaxed_in": "r²SCAN", "starting_structure": "a calculated one from the Alexandria database"}, "ground_state": {"method": "r²SCAN", "program": "our DFT code", "energy_above_hull_meV_per_atom": 2, "magnetic_order": "none"}, "notes_on_the_results": {"notes": ["At In2, a coarser mesh of k-points changes the gradient by 7%.", "By Löwdin's projections, In1's p orbital along the axis of Vzz holds 0.71 electrons, and the two across it 0.89 each on average; In2's p orbital along the axis of Vzz holds 0.82 electrons, and the two across it 0.73 each on average. These counts move charge from anions to cations, so they compare only between sites with like neighbours, and to about 0.03 electron. In our tests an imbalance of under 0.2 electron followed the gradient poorly.", "At Mg and Pd, a coarser mesh of k-points may change the gradient by up to a quarter, or by 0.04 × 10²¹ V/m² where it is small.", "At Mg the asymmetry comes out as 0.00, and 25Mg's coupling and highest NQR line as 0.089 and 0.027 MHz. Only Vzz is given as a value, and it shows only that the gradient is near zero, since in a metal so small a one may be mostly the k-mesh's noise."]}, "run_times": {"this_property": ["Our DFT code, r²SCAN single point with electric field gradients (8 atoms, 3,087 k-points): 12 s on 16 vCPUs (AMD EPYC).", "Our DFT code, r²SCAN single point with electric field gradients (8 atoms, 1,600 k-points): 20 s on 4 vCPUs (AMD EPYC).", "Our DFT code, r²SCAN single point (8 atoms, 800 k-points): 22 s on 4 vCPUs (AMD EPYC).", "Together these used 6.0 vCPU-minutes."]}}